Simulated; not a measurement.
{"formula": "C10H8CdN2O2S2", "space_group": "P2_1/c", "property": "refractive index and optical absorption", "method": {"name": "r²SCAN+rVV10 by independent particles, moved to HSE06's gap, without excitons, local fields, phonons or spin–orbit coupling", "program": "dft", "known_error": "In our tests on 54 crystals with direct gaps over 1.2 eV, it missed the refractive index measured below the gap by 3% on average, while Abbe numbers were about a quarter too high, and absorption near the edge was often only half the measured."}, "notes": ["Local fields would lower the index and the absorption most for light polarised perpendicular to its chains.", "The onsets share the error of HSE06's gap. In our tests on 150 semiconductors to which it gave 1 to 4 eV, HSE06 missed the measured gap by 0.3 eV on average, and was up to about 1 eV too narrow in ionic ones.", "The remaining notes are on the crystal's structure and ground state.", "The gap in r²SCAN+rVV10 is typically 20 to 30% too narrow, by our tests."], "values": {"refractive_index_at_long_wavelengths": 2.01, "electronic_permittivity": 4.04, "refractive_index_at_589_nm": 2.1, "refractive_index_at_589_nm_by_polarisation": {"along b": 1.88, "at 49° from a": 2.11, "at 38° from c": 2.31}, "birefringence_at_long_wavelengths": 0.375, "birefringence_at_589_nm": 0.428, "abbe_number": 13, "onset_of_direct_absorption_at_1_per_μm_eV": 3.6, "onset_above_band_gap_eV": 0.06, "onset_of_direct_absorption_at_10_per_μm_eV": 3.72, "direct_absorption_at_589_nm_per_μm": 0, "efficiency_of_an_ideal_solar_cell_0.5_μm_thick_by_direct_absorption_percent": 0.9}, "structure": {"cell": {"a": 9.93, "b": 3.749, "c": 14.427, "beta": 101.24}, "sites": [["N", "4e", 0.1539, 0.0127, 0.3728], ["H", "4e", 0.0662, 0.7445, 0.7493], ["H", "4e", 0.2855, 0.6868, 0.1938], ["H", "4e", 0.4828, 0.2417, 0.4452], ["H", "4e", 0.5023, 0.5718, 0.799], ["Cd", "2a", 0, 0, 0], ["C", "4e", 0.162, 0.6441, 0.7893], ["C", "4e", 0.2669, 0.1571, 0.4312], ["C", "4e", 0.2846, 0.6779, 0.7601], ["C", "4e", 0.3926, 0.1265, 0.401], ["C", "4e", 0.4027, 0.543, 0.818], ["O", "4e", 0.0311, 0.0156, 0.3972], ["S", "4e", 0.2541, 0.1461, 0.0363]], "relaxed_in": "r²SCAN+rVV10", "starting_structure": "a measured one from the Crystallography Open Database"}, "ground_state": {"method": "r²SCAN+rVV10", "program": "dft", "energy_above_hull_meV_per_atom": 351, "magnetic_order": "none"}, "notes_on_the_results": {"notes": ["Every transition is moved up by 0.74 eV, which makes the least direct gap 3.54 eV, as in HSE06. That is also its band gap.", "The transition across r²SCAN+rVV10's least direct gap, at Γ, is forbidden or nearly so: its Kane energy 2|p|²/m is under 0.01 eV. The first transition at that point whose mean Kane energy is 1 eV or more lies 0.39 eV higher.", "Some polarisation reaches 1 per μm at 3.58 eV, and at 3.71 eV all of them do, a spread of 0.13 eV. The first polarisation lies along b and the last at 25° from c, 90° apart.", "Up to 11 eV, the mean ε₂, smoothed, has peaks of 3.3 at 3.9 eV, 5.8 at 4.4 eV, 3.0 at 6.5 eV and 2.9 at 7.2 eV."]}, "run_times": {"this_property": ["HSE06 single point with band energies (50 atoms, 18 k-points, bands at 6 k-points): 69 s on 16 vCPUs (AMD EPYC).", "r²SCAN+rVV10 single point with independent-particle optics, 2 runs (50 atoms, 36 k-points): 29 s (1 k-point for the optics, 72 empty bands) and 3.8 min (125 empty bands) on 16 vCPUs (AMD EPYC).", "Together these used 87 vCPU-minutes."]}}